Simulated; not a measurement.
{"formula": "RbPdF4", "space_group": "C2/c", "property": "band gap", "method": {"name": "HSE06, without phonons or spin–orbit coupling", "program": "dft", "known_error": "In our one test on a magnet of a 4d or 5d metal HSE06's gap was about 2 eV wider than the measured one, and in 44 magnetic insulators of 3d metals it missed by 0.7 eV on average."}, "notes": ["Whether the gap is direct is judged in the zone of the magnetic cell, which is twice as large as the crystal's primitive cell and folds its bands.", "The remaining notes are on the crystal's structure and ground state.", "r²SCAN can choose the wrong magnetic order, or give one to a crystal that really has none."], "structure": {"cell": {"a": 13.933, "b": 5.624, "c": 5.376, "beta": 114.53}, "sites": [["Rb", "4e", 0, 0.2362, 0.25], ["Pd", "4c", 0.25, 0.25, 0], ["F", "8f", 0.1019, 0.3204, 0.8775], ["F", "8f", 0.2116, 0.0775, 0.6467]], "relaxed_in": "r²SCAN", "starting_structure": "a calculated one from the Alexandria database"}, "values": {"band_gap_eV": 2.45, "gap_type": "indirect", "least_direct_gap_eV": 2.7, "sizes_of_the_largest_moments_within_atomic_spheres_μB": {"Pd": 0.59}}, "ground_state": {"method": "r²SCAN", "program": "dft", "energy_above_hull_meV_per_atom": 35, "band_gap_eV": 0.84, "magnetic_order": "antiferromagnetic"}, "run_times": {"this_property": ["HSE06 single point with band energies (24 atoms, 18 k-points, bands at 6 k-points, spin-polarised): 1.8 min on 16 vCPUs (Intel Xeon)."]}}